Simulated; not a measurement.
{"formula": "Hg(NO3)(OH)", "space_group": "P2_1/c", "property": "point defect", "of": {"defect": "In on Hg's site"}, "method": {"name": "r²SCAN+rVV10 supercell at one k-point, searched from several starting structures in PBEsol, corrected for its size, and set against HSE06's band edges", "program": "VASP 6.6.1, with our DFT code for the band edges and the permittivity, and pydefect 0.10.1 for the correction"}, "notes": ["Charges from +1 to −1 were calculated, in a supercell of 84 atoms whose images lie 9.7 Å apart. There, at one mean-value k-point, away from Γ, VASP relaxed eleven defect structures with PBEsol, and then, with r²SCAN+rVV10, the best at each charge that the defect held. A relaxation stops, often at its first step in the second functional, once it is predicted to gain under 4 meV more in the first or 8 meV in the second, and that gain is counted. One that runs out of steps may have up to 50 meV left. The size correction (after Kumagai and Oba) uses a static permittivity of 6.5 to 9.4 by axis.", "Only the nearest neighbours are listed, so longer bonds may be left out.", "The remaining notes are on the crystal's structure and ground state.", "The gap in r²SCAN+rVV10 is typically 20 to 30% too narrow, by our tests."], "caution": "Some of these results are doubtful; see the notes after them.", "structure": {"cell": {"a": 6.517, "b": 7.163, "c": 7.621, "beta": 114.42}, "sites": [["Hg", "4e", 0.004, 0.1311, 0.2725], ["N", "4e", 0.4135, 0.159, 0.0811], ["H", "4e", 0.2754, 0.6358, 0.9502], ["O", "4e", 0.1095, 0.6305, 0.9024], ["O", "4e", 0.213, 0.1049, 0.0384], ["O", "4e", 0.4266, 0.5722, 0.2977], ["O", "4e", 0.4434, 0.2005, 0.4961]], "relaxed_in": "r²SCAN+rVV10", "starting_structure": "a calculated one from the Materials Project"}, "values": {"stable_charges": null, "transition_levels": null, "formation_energy_with_fermi_level_at_valence_band_top_eV": null, "formation_energy_with_fermi_level_in_mid_gap_eV": null}, "ground_state": {"method": "r²SCAN+rVV10", "program": "our DFT code", "energy_above_hull_meV_per_atom": 0, "magnetic_order": "none"}, "notes_on_the_results": {"notes": ["The band edges are HSE06's, by our DFT code, 3.8 eV apart. Aligned by the mean electrostatic potential, HSE06's valence-band top lies 0.87 eV below r²SCAN+rVV10's, and its conduction-band bottom 0.54 eV above r²SCAN+rVV10's, whose gap is 2.37 eV with the supercell's settings. These values leave out spin–orbit coupling, which narrows the ground state's gap by 0.03 eV. Unless it is said below, a deep level stays put while those edges move, so its depth changes by that edge's shift.", "The defect's levels aren't settled, since at a charge of −1 the whole cell rearranged. Started from the same rearrangement, the perfect supercell gains nothing that matters in PBEsol, so the rearrangement is the defect's own, and reaches too far for this cell.", "The study goes on without counting those runs of the defect, so none of the numbers below is settled. That leaves no calculated state at a charge of −1, though one there may be stable. It may lie far lower, so any formation energy below may be far too high, and any charge beyond those that were calculated is a guess. As the Fermi level rises through the gap, the defect's charge goes from +1 to 0. (+1/0) lies 3.14 eV above the valence-band top and 0.64 eV below the conduction-band bottom: its electron traps itself on a single Hg (one with 2 O neighbours). That comes from the closed shell's own orbital, counted from the band edge, which avoids the self-interaction that spreads such a carrier. This level moves with that edge, so HSE06's shift is no part of its depth. In our tests an electron that spreads this far over its neighbours came out up to 1 eV deeper than in HSE06, where that charge often wasn't stable.", "At a charge of +1, it has 6 O at 2.07 to 2.39 Å and 1 H at 2.59 Å, where Hg had 2 O at 2.10 Å and 1 H at 2.54 Å. At a charge of 0 the defect has the trapped electron. 48% of its orbital is on one Hg, with 21% in all on two O nearby. The Hg's 2 bonds to O, of 2.11 Å, lengthen by between 0.28 and 0.37 Å.", "Formation energy, not settled: 1.14 eV with the Fermi level in mid-gap (−0.76 eV at the valence-band top and 2.39 eV at the conduction-band bottom), with chemical potentials, counted from the elements at 0 K, of −4.84 eV for In and −0.74 eV for Hg, in equilibrium with N₂ gas at 1000 K and 1 bar, solid H₂O from the Materials Project, solid HgO from the Materials Project and solid In(OH)₃ from the Materials Project. By these energies the crystal can't form from H₂, N₂ and O₂ at 1000 K and 1 bar (−0.71 eV for H, −1.03 eV for N and −1.10 eV for O), so the growth that needs the least of those gases is taken, whether or not it is the best. Where the energy is below zero, the defect would form until it had moved the Fermi level.", "At a charge of 0 the defect can capture a hole from the valence-band top, which frees 3.14 eV. Its luminescence isn't settled, since its levels aren't, so these numbers are only for information. The atoms then move, by 5.9 amu^½ Å in mass-weighted distance, and give 1.18 eV to phonons, so the emission peaks at 1.96 eV. Of that relaxation, 0.28 eV is the correction for the cell's size, mostly for the ions' polarisation beyond it. The motion and its forces are only those within the cell. By the forces that set off that motion, the phonons' mean energy is 53 meV, and so the Huang–Rhys factor is 22. That makes the band 0.59 eV wide at half its height in the cold, and 0.67 eV at 300 K. The two states' parabolas cross 0.81 eV up, which is the classical barrier to capture without light. Any error in HSE06's gap passes into these energies.", "Not every starting structure settled in the search for a distortion that traps an electron at a charge of +1, so a lower state at a charge of 0 may have been missed. At a charge of −1 the extra electrons spread widely from each of the search's usual starting structures that settled in PBEsol, whose conduction band lies too low. So four distorted starting structures were relaxed again at a k-point where that band lies 0.33 eV higher. The lowest structure that kept those electrons localised was relaxed in r²SCAN+rVV10 at the usual k-point, but gave no such state there. A DX centre isn't ruled out.", "These further numbers aren't settled. A state at a charge of −1 isn't counted, since the whole cell rearranged. If it is counted, then by r²SCAN+rVV10's own states, at +1 and −1, without the trapped one, (+1/−1) lies 0.91 eV below the conduction-band bottom."], "on_the_method": {"known_error": "Twenty donors' levels were 0.15 eV from measured ones on average, but the seven deeper than 0.1 eV were 0.4 off and the worst 1.4; formation energies were 0.5 eV off for Schottky and Frenkel pairs, nearly all in halides, and a like calculation of neutral oxygen vacancies was 0.8 eV off."}}, "run_times": {"this_property": ["Our DFT code, r²SCAN single point (28 atoms, 36 k-points): 7 s on 4 vCPUs (AMD EPYC 9R45).", "Our DFT code, r²SCAN single point (28 atoms, 120 k-points): 10 s on 16 vCPUs (AMD EPYC).", "Our DFT code, r²SCAN single point with band energies, 2 runs (28 atoms, 36 k-points): 8 s (bands at 16 k-points) and 14 s (bands at 92 k-points) on 16 vCPUs (AMD EPYC).", "Our DFT code, HSE06 single point with band energies (28 atoms, 36 k-points, bands at 1 k-point): 3.2 min on 16 vCPUs (Intel Xeon).", "Our DFT code, r²SCAN single point with band energies (28 atoms, 60 k-points, bands at 4 k-points): 12 s on 16 vCPUs (Intel Xeon).", "Our DFT code, r²SCAN DFPT Γ-point phonons, permittivity and Born charges with their ground state (28 atoms, 48 k-points, further k-points of its own for the field's response): 1.9 min on 16 vCPUs (Intel Xeon).", "pydefect, finite-size charge corrections, 22 runs: 2 to 7 s each on 4 vCPUs, summing to 71 s.", "Its runs, timed or not, include those on the perfect crystal, and any on an element, but not those behind its hull of competing phases."]}}